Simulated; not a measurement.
{"formula": "Ca3Pt2Ge4", "space_group": "C2/m", "property": "orbital make-up of the electronic states", "method": {"name": "r²SCAN, with Löwdin's projections of the states", "program": "our DFT code", "known_error": "In our tests on 61 crystals, our DFT code and VASP agreed within 0.05 eV on a centre and 1 point on a share nine times in ten, but another choice of orbitals often changes a share by 10 to 60% of itself, and typically moves a centre by 0.1 eV, or by 0.3 for an early metal's d and 0.7 for a metal's p."}, "notes": ["Our DFT code projects the states on free atoms' orbitals, made orthogonal by Löwdin's method, and our own script averages over energy, so counts and shares are approximate.", "A shell's centre is the mean energy of the middle 80% of its filled states, over all its element's atoms, and its marks are the means around their 10% and 90% points. Its count includes its share of the bonds, so a formally empty shell has one too.", "Energies are from the Fermi level, and states are counted down to −12 eV, or −17 for Ge 4s and Ge 4p. A shell may have gaps between its marks, so its centre is a mean and needn't be a level. Weight in a distant band can pull a mark far out, and the centre too.", "Densities of states are of both spins, and are converged to about 5%, except beside narrow peaks and in dips. Those at the Fermi level are averaged over about 0.1 eV, so beside a steep edge they take in its tail.", "The rest of the states lies in shells that aren't named, such as most elements' outer s, or in no orbital, as between the atoms. Most metals' empty p shells aren't projected on, so their neighbours' counts and shares take in part of that weight.", "The empty d shell of Ca is projected on for the shares, and not for the counts.", "The d shell of Ca is wide enough to take in part of the neighbours' states, so its weight at the Fermi level can be too high.", "These states are calculated without spin–orbit coupling, which would split Pt 5d."], "structure": {"cell": {"a": 10.674, "b": 4.368, "c": 8.526, "beta": 107.03}, "sites": [["Ca", "2a", 0, 0, 0], ["Ca", "4i", 0.3752, 0, 0.3096], ["Pt", "4i", 0.3363, 0, 0.6778], ["Ge", "4i", 0.1136, 0, 0.4251], ["Ge", "4i", 0.2833, 0, 0.9366]], "relaxed_in": "r²SCAN", "starting_structure": "a calculated one from the Alexandria database"}, "values": {"filled_shells": {"Pt 5d": {"electrons_per_atom": 9.1, "centre_eV": -3.74, "lower_mark_eV": -5.2, "upper_mark_eV": -2.0}, "Ge 4s": {"electrons_per_atom": 1.6, "centre_eV": -8.69, "lower_mark_eV": -10.7, "upper_mark_eV": -2.7}, "Ge 4p": {"electrons_per_atom": 3.2, "centre_eV": -3.03, "lower_mark_eV": -6.2, "upper_mark_eV": -0.6}}, "states_at_the_fermi_level_per_eV_per_atom": 0.38, "mean_states_per_eV_per_atom_in_ranges_from_the_fermi_level": {"−1.5 to 0 eV": 0.45, "−0.3 to 0 eV": 0.39, "0 to 0.3 eV": 0.33, "0 to 1.5 eV": 0.37}, "shares_at_the_fermi_level_percent": {"Ge 4p": 45, "Ca 3d": 27, "Pt 5d": 17, "Ge 4s": 3, "the rest": 8}, "states_at_the_fermi_level_per_eV_per_atom_of_its_element": {"Ca 3d": 0.31, "Pt 5d": 0.28, "Ge 4s": 0.027, "Ge 4p": 0.38}}, "ground_state": {"method": "r²SCAN", "program": "our DFT code", "energy_above_hull_meV_per_atom": 34, "magnetic_order": "none"}, "notes_on_the_results": {"notes": ["Within 1.5 eV of the Fermi level the density of states, per eV and atom and averaged over about 0.1 eV, is highest (0.61) at −1.10 eV. Within 1.5 eV of the Fermi level it is lowest (0.31) at +0.25 eV."]}, "run_times": {"this_property": ["Our DFT code, r²SCAN single point with density of states, 2 runs (9 atoms, 405 k-points, 2,048-point k-mesh for the density of states): 38 s each on 16 vCPUs (AMD EPYC).", "Of these, the runs added for the analysis of the shells (methods run: r²SCAN) used 10 vCPU-minutes.", "Of these, the runs added for the analysis of the Fermi level (methods run: r²SCAN) used 10 vCPU-minutes.", "A calculation may also rest on runs that weren't added for it."]}}